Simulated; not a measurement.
{"formula": "LiCaIrH6", "space_group": "F-43m", "property": "orbital make-up of the electronic states", "method": {"name": "r²SCAN, with Löwdin's projections of the states", "program": "our DFT code", "known_error": "In our tests on 61 crystals, our DFT code and VASP agreed within 0.05 eV on a centre and 1 point on a share nine times in ten, but another choice of orbitals often changes a share by 10 to 60% of itself, and typically moves a centre by 0.1 eV, or by 0.3 for an early metal's d and 0.7 for a metal's p."}, "notes": ["Our DFT code projects the states on free atoms' orbitals, made orthogonal by Löwdin's method, and our own script averages over energy, so counts and shares are approximate.", "A shell's centre is the mean energy of the middle 80% of its filled states, over all its element's atoms, and its marks are the means around their 10% and 90% points. Its count includes its share of the bonds, so a formally empty shell has one too.", "Energies are from the valence-band top, and states are counted down to −12 eV. A shell may have gaps between its marks, so its centre is a mean and needn't be a level. Weight in a distant band can pull a mark far out, and the centre too.", "The shares of the highest filled and the lowest empty state are means over any states that are degenerate with them. Those within 0.3 eV can differ, since a flatter band nearby can outweigh that state.", "The rest of the states lies in shells that aren't named, such as most elements' outer s, or in no orbital, as between the atoms. Most metals' empty p shells aren't projected on, so their neighbours' counts and shares take in part of that weight.", "The empty d shell of Ca is projected on for the shares, and not for the counts.", "The d shell of Ca is wide enough to take in part of the neighbours' states, so its weight in the filled states can be too high.", "These states are calculated without spin–orbit coupling, which would split Ir 5d.", "The remaining notes are on the crystal's structure and ground state.", "The gap in r²SCAN is typically 20 to 30% too narrow, by our tests.", "With spin–orbit coupling a gap in r²SCAN is usually too narrow, so it needn't be nearer the real one than the gap without."], "values": {"filled_shells": {"Ir 5d": {"electrons_per_atom": 8.2, "centre_eV": -1.05, "lower_mark_eV": -4.0, "upper_mark_eV": 0.0}, "H 1s": {"electrons_per_atom": 1.3, "centre_eV": -2.13, "lower_mark_eV": -5.0, "upper_mark_eV": -0.3}}, "shares_within_0.3_eV_of_the_valence_band_top_percent": {"Ir 5d": 83, "H 1s": 10, "Ca 3d": 4, "the rest": 2}, "shares_within_0.3_eV_of_the_conduction_band_bottom_percent": {"Ir 5d": 37, "H 1s": 28, "Ca 3d": 27, "the rest": 8}, "shares_of_the_highest_filled_state_percent": {"Ir 5d": 92, "H 1s": 4, "Ca 3d": 3, "the rest": 1}, "shares_of_the_lowest_empty_state_percent": {"Ir 5d": 39, "H 1s": 28, "Ca 3d": 26, "the rest": 7}}, "structure": {"cell": {"a": 7.002}, "sites": [["Li", "4a", 0, 0, 0], ["Ca", "4b", 0.5, 0.5, 0.5], ["Ir", "4c", 0.25, 0.25, 0.25], ["H", "24g", 0.0125, 0.25, 0.25]], "relaxed_in": "r²SCAN", "starting_structure": "a calculated one, made by putting other elements into a structure from the Materials Project or the Crystallography Open Database and relaxing it with the learned potential PET-OMat"}, "ground_state": {"method": "r²SCAN", "program": "our DFT code", "energy_above_hull_meV_per_atom": 0, "magnetic_order": "none"}, "run_times": {"this_property": ["Our DFT code, r²SCAN single point with density of states, 2 runs (9 atoms, 6×6×6 k-mesh, 14×14×14 k-mesh for the density of states): 7 to 13 s each on 4 vCPUs.", "Of these, the runs added for the analysis of the shells (methods run: r²SCAN) used 28 vCPU-seconds.", "Of these, the runs added for the analysis of the band edges (methods run: r²SCAN) used 52 vCPU-seconds.", "A calculation may also rest on runs that weren't added for it."]}}